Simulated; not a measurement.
{"formula": "Fe0.5Co0.5Si", "space_group": "P2_13", "property": "random alloy", "of": {"alloy": "Fe1-xCoxSi", "x": 0.5}, "method": {"name": "r²SCAN on a special quasirandom cell of 64 atoms, at 0 K and without the entropy of mixing", "program": "The DFT code, and icet 4.0 for the arrangement", "known_error": "We have no test on such alloys, and in our tests on eight alloys of two metals, the mixing energy missed the measured or fitted one by 17 meV per atom on average, and by 48 in Cu–Au."}, "notes": ["The cell's spins were started in the antiferromagnetic order that was found for FeSi. No other start was tried, so a lower state may exist, and a real alloy's spins may be disordered. The mixing energy is taken from each end member's own lowest state, which for CoSi has no moments.", "In our tests on metals, r²SCAN made strong magnets' moments 14% too large on average, and gave moments to many that have no magnetic order, which can also shift a mixing energy.", "The distances are means over each shared site's 13 nearest atoms.", "r²SCAN puts the magnetic metals Cr, Fe and Co too low in energy beside many of their compounds, so one that has been made can seem unstable, most of all where that element is among its competing phases. In our tests, the formation energies of CoSb, Co₂P, Zr₂Co, HfCo₂, FeGe, FeSi and Cr₃Si lay about 0.1 to 0.2 eV per atom above measured ones, but those of Pt's alloys with Cr or Fe (CrPt₃, FePt, FePt₃ and Fe₃Pt) lay about as far below."], "values": {"mixing_energy_meV_per_atom": -1.0, "interaction_parameter_eV_per_shared_site": -0.008, "formation_energy_eV_per_atom": -0.379, "net_spin_moment_μB_per_atom": 0.0, "mean_sizes_of_spin_moments_in_atomic_spheres_μB": {"Co": 0.45, "Fe": 0.76}, "density_g_per_cm3": 6.62, "volume_Å3_per_atom": 10.73, "volume_above_vegards_law_percent": -0.2, "mean_nearest_neighbour_distances_Å": {"Fe–Fe": 2.72, "Fe–Co": 2.71, "Fe–Si": 2.36, "Co–Co": 2.69, "Co–Si": 2.37}}, "structure": {"cell": {"a": 4.411}, "sites": [[{"Fe": 0.5, "Co": 0.5}, "4a", 0.1099, 0.1099, 0.1099], ["Si", "4a", 0.4073, 0.4073, 0.4073]], "relaxed_in": "r²SCAN", "starting_structure": "one between the relaxed FeSi and CoSi, both begun in the structure of FeSi, which is a calculated one from the Materials Project"}, "ground_state": {"method": "r²SCAN", "program": "dft", "energy_above_hull_meV_per_atom": 18}, "notes_on_the_results": {"notes": ["Among measured and predicted phases the hull is of FeCoSi2 (P2_1), and lies 19 meV per atom below the end members in this structure, from which the mixing energy is taken.", "The mixing energy takes the end members on the cell's own k-points, and would be −1.0 meV per atom with them on their usual meshes. In our tests on small cells of metals, the k-points left errors of up to 4 meV per atom in the mixing energy.", "Of its spins, 2 of the 14 on Fe ended reversed.", "The structure is the supercell's average, in FeSi's symmetry, and the atoms lie up to 0.07 Å from its sites. A learned potential took the relaxation's first steps, and DFT finished it.", "The formation energy is relative to ferromagnetic fcc Co (lower in r²SCAN than its usual form), ferromagnetic bcc Fe and diamond Si.", "The crystal lies 18 meV per atom above another structure of this formula, one from the Materials Project in space group P2_1. That structure has a formation energy of −0.397 eV per atom and 10.7 Å³ per atom, and is listed with 8 atoms in its primitive cell. On its own mesh of k-points, that structure's gap is zero in r²SCAN."]}, "run_times": {"this_property": ["r²SCAN single point, 11 runs: from 7 s (8 atoms, 5×5×5 k-mesh, spin-polarised) to 62 s (16 atoms, 216 k-points, spin-polarised, light settings) on 4 vCPUs, summing to 3.3 min.", "r²SCAN single point, 12 runs (spin-polarised): from 11 s (8 atoms, 500 k-points, light settings) to 45 s (16 atoms, 216 k-points, light settings) on 16 vCPUs (AMD EPYC), summing to 4.4 min.", "r²SCAN relaxation, 4 runs (8 atoms): from 12 s (432 k-points, spin-polarised, 5 steps) to 61 s (250 k-points, spin-polarised, 7 steps) on 4 vCPUs, summing to 2.3 min.", "r²SCAN relaxation, 6 runs (spin-polarised): from 19 s (8 atoms, 250 k-points, 7 steps) to 40 s (8 atoms, 1,024 k-points, 2 steps) on 16 vCPUs, summing to 2.9 min.", "r²SCAN single point (16 atoms, 432 k-points, spin-polarised, light settings): 3.2 min on 16 vCPUs (AMD EPYC).", "r²SCAN single point with band energies (16 atoms, 512 k-points, bands at 372 k-points, spin-polarised): 83 s on 16 vCPUs (AMD EPYC).", "The learned potential PET-OMat, first guess at the structure, which DFT may not use (8 atoms): 8 s on 4 vCPUs (Intel Xeon).", "r²SCAN single point, 7 runs (8 atoms): from 6 s (686 k-points, light settings) to 11 s (9×9×9 k-mesh, spin-polarised, light settings) on 4 vCPUs (AMD EPYC), summing to 57 s.", "r²SCAN single point, 8 runs: from 11 s (16 atoms, 7×7×7 k-mesh, spin-polarised, light settings) to 11 min (64 atoms, 150 k-points, spin-polarised) on 16 vCPUs (AMD EPYC), summing to 14 min.", "r²SCAN relaxation (8 atoms, 432 k-points, 5 steps): 14 s on 4 vCPUs (AMD EPYC).", "r²SCAN relaxation (64 atoms, 64 k-points, spin-polarised, 5 steps): 20 min on 16 vCPUs (AMD EPYC).", "r²SCAN single point with band energies, 2 runs (8 atoms, 9×9×9 k-mesh): 9 s (bands at 9 k-points) and 14 s (bands at 162 k-points) on 4 vCPUs (AMD EPYC).", "r²SCAN single point with band energies, 5 runs: from 10 s (8 atoms, 9×9×9 k-mesh, bands at 508 k-points) to 18 min (64 atoms, 150 k-points, bands at 103 k-points, spin-polarised) on 16 vCPUs (AMD EPYC), summing to 62 min.", "The learned potential PET-OMat, relaxations of the shaken end members, with the choice of their supercell (64 atoms): 14 s on 4 vCPUs (Intel Xeon).", "icet and the learned potential PET-OMat, search for a special quasirandom structure, and its relaxation to start DFT from (64 atoms): 22 s on 4 vCPUs (Intel Xeon).", "Together these used 30 vCPU-hours.", "Its runs, timed or not, include those on its pure end members."]}}